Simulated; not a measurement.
{"formula": "Al", "space_group": "Fm-3m", "property": "relaxed structure and ground state", "method": {"name": "HSEsol", "program": "dft", "in_general": "The crystal is relaxed with density functional theory in a plane-wave PAW code, using HSEsol, a hybrid of PBEsol with a quarter of exact exchange at short range, with spin. DFT starts from a learned potential's guess (PET-MAD or PET-OMat) where that lies near the starting structure, and from the starting structure too where the guess goes far. A few collinear magnetic orders are tried wherever a moment survives, and the relaxation keeps the starting symmetry unless such an order lowers it. All this is at 0 K, for perfectly ordered crystals, without zero-point energy, spin–orbit coupling, a Hubbard U or long-range dispersion forces. Here r²SCAN relaxes each crystal first and searches its magnetic orders. HSEsol then relaxes it again on a coarser k-mesh, and its energy is corrected to the usual mesh by the change that r²SCAN shows between the two. In HSE06, where we tested it, that leaves an error of about 2 meV per atom in an insulator, and up to 20 in a metal. Where both functionals give a crystal no moments and a gap of over 0.15 eV, and r²SCAN shows that the coarser mesh displaces its structure, that is corrected in the same way.", "caveats": ["HSEsol keeps HSE06's screening length, which HSE06's authors chose partly by its agreement with 13 solids' measured band gaps."]}, "notes": ["HSEsol began from r²SCAN's result, and ran on a coarser k-mesh. Its energy is corrected to the usual mesh by the change that r²SCAN shows between the two, which in a metal leaves it uncertain by 5 to 20 meV per atom."], "structure": {"cell": {"a": 4.001}, "sites": [["Al", "4a", 0, 0, 0]], "relaxed_in": "HSEsol", "starting_structure": "a measured one from the Crystallography Open Database", "before_relaxation": {"space_group": "Fm-3m", "cell": {"a": 4.05}, "sites": [["Al", "4a", 0, 0, 0]]}}, "values": {"volume_Å3_per_atom": 16.01, "density_g_per_cm3": 2.8, "formation_energy_eV_per_atom": 0.0, "band_gap_eV": 0.0, "magnetic_order": "none"}, "measured": ["Measured at 298 K: a = 4.050 Å (Straumanis, Journal of Applied Physics, 1949; COD 9012002). The relaxed volume is 3.6% smaller."], "notes_on_the_results": {"notes": ["Relaxed Al: space group Fm-3m, 1 atom in the primitive cell, 16.01 Å³ per atom, 2.80 g/cm³", "Neighbours: Al has 12 Al at 2.83 Å [cuboctahedron].", "Formation energy: 0.000 eV per atom, from fcc Al (space group Fm-3m).", "Magnetism: no moments.", "r²SCAN had relaxed the crystal to 15.91 Å³ per atom.", "Band gap (HSEsol): none, so it is a metal."]}, "run_times": {"this_calculation": ["r²SCAN single point, 3 runs (1 atom): from 1 s (8×8×8 k-mesh, spin-polarised) to 1 s (14×14×14 k-mesh) on 4 vCPUs, summing to 3 s.", "r²SCAN relaxation, 2 runs (1 atom): 3 s (18×18×18 k-mesh, 3 steps) and 4 s (23×23×23 k-mesh, 4 steps) on 4 vCPUs (Intel Xeon).", "HSEsol relaxation (1 atom, 14×14×14 k-mesh, 3 steps): 53 s on 16 vCPUs (AMD EPYC).", "Together these used 15 vCPU-minutes."]}}